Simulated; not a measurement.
{"formula": "CsRbSeO3", "space_group": "P-3m1", "property": "effective masses", "method": {"name": "r²SCAN without spin–orbit coupling or phonons, as the bare bands' conductivity masses, averaged over each edge's carriers at 300 K", "program": "The DFT code and BoltzTraP2 26.3.1", "known_error": "We have no test on bands as narrow as its holes', whose masses depend strongly on the functional, and whose real carriers often hop as small polarons, while in our tests the electrons' masses of 12 semiconductors were 8% off HSE06's."}, "notes": ["A carrier's mass is the harmonic mean over directions.", "The distance to the next band is the least at one k-point, among the states within 0.1 eV of the edge.", "The remaining notes are on the crystal's structure and ground state.", "The gap in r²SCAN is typically 20 to 30% too narrow, by our tests."], "structure": {"cell": {"a": 6.433, "c": 7.61}, "sites": [["Cs", "2d", "1/3", "2/3", 0.156], ["Rb", "1a", 0, 0, 0], ["Rb", "1b", 0, 0, 0.5], ["Se", "2d", "1/3", "2/3", 0.6721], ["O", "6i", 0.1952, 0.8048, 0.7662]], "relaxed_in": "r²SCAN", "starting_structure": "a calculated one from the Open Quantum Materials Database"}, "values": {"electron_mass_mₑ": 2.0, "electron_masses_by_direction_mₑ": {"in the ab plane": 1.7, "along c": 3.0}, "electron_density_of_states_mass_mₑ": 2.9, "effective_density_of_conduction_states_at_300_K_per_cm3": 1.3e+20, "conduction_bottom_at": "K", "distance_to_the_next_conduction_band_eV": 0.4, "hole_mass_mₑ": 4.2, "hole_masses_by_direction_mₑ": {"in the ab plane": 10, "along c": 1.9}, "hole_density_of_states_mass_mₑ": 9.3, "effective_density_of_valence_states_at_300_K_per_cm3": 7.1e+20, "valence_top_at": "L", "distance_to_the_next_valence_band_eV": 0.0}, "ground_state": {"method": "r²SCAN", "program": "dft", "energy_above_hull_meV_per_atom": 0, "magnetic_order": "none"}, "notes_on_the_results": {"notes": ["The remaining notes are on the crystal's structure and ground state.", "The crystal's relaxation began in space group P321 with 12 atoms in the primitive cell, and ended within 0.03 Å of the higher symmetry of space group P-3m1."]}, "run_times": {"this_property": ["r²SCAN single point with band energies, 2 runs (12 atoms, 36 k-points): 9 s (bands at 31 k-points) and 10 s (bands at 40 k-points) on 4 vCPUs (AMD EPYC).", "r²SCAN single point with band energies, 3 runs (12 atoms, 36 k-points): from 13 s (bands at 191 k-points) to 13 s (bands at 320 k-points) on 16 vCPUs (AMD EPYC), summing to 39 s.", "BoltzTraP2, band interpolation and Boltzmann transport (12 atoms, 5 bands, 222 irreducible k-points): 5 s on 4 vCPUs (AMD EPYC).", "Together these used 12 vCPU-minutes."]}}